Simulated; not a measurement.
{"formula": "CaV0.375Sn0.625O3", "space_group": "Pnma", "property": "random alloy", "of": {"alloy": "CaV1-xSnxO3", "x": 0.625}, "method": {"name": "r²SCAN+U (U = 1 eV on V) on a special quasirandom cell of 80 atoms, at 0 K and without the entropy of mixing; the gap is HSE06's without spin–orbit coupling, from that cell's highest filled level to its lowest empty one", "program": "The DFT code, and icet 4.0 for the arrangement", "known_error": "In our tests on seven magnetic oxides of Ti or V, HSE06's gap was 0.9 to 2.2 eV wider than the measured one."}, "notes": ["The gap is that of one small arrangement, whose outermost levels may lie on a few atoms, so it can differ in a larger cell.", "HSE06 can hold up the moments of an open d shell, and open a false gap in a compound that is really a metal, or make a real gap far too wide.", "r²SCAN+U can choose the wrong magnetic order for an end member, or give one to a crystal that really has none.", "The distances are means over each shared site's 6 nearest atoms."], "caution": "Some of these results are doubtful; see the notes after them.", "structure": {"cell": {"a": 5.557, "b": 7.804, "c": 5.445}, "sites": [["Ca", "4c", 0.0484, 0.25, 0.4895], [{"V": 0.375, "Sn": 0.625}, "4a", 0, 0, 0], ["O", "4c", 0.4687, 0.25, 0.5929], ["O", "8d", 0.2082, 0.5483, 0.6975]], "relaxed_in": "r²SCAN+U", "starting_structure": "one between the relaxed CaVO3 and CaSnO3, both begun in the structure of CaVO3, which is a calculated one from the Materials Project"}, "values": {"band_gap_eV": 2.74, "mixing_energy_meV_per_atom": 21.1, "interaction_parameter_eV_per_shared_site": 0.451, "formation_energy_eV_per_atom": -2.7, "net_spin_moment_μB_per_atom": 0.0, "mean_sizes_of_spin_moments_in_atomic_spheres_μB": {"V": 0.78}, "density_g_per_cm3": 5.1, "volume_Å3_per_atom": 11.81, "volume_above_vegards_law_percent": 0.5, "mean_nearest_neighbour_distances_Å": {"V–O": 1.96, "Sn–O": 2.05}}, "ground_state": {"method": "r²SCAN+U", "program": "dft", "energy_above_hull_meV_per_atom": 21}, "notes_on_the_results": {"notes": ["The cell's spins were started in the antiferromagnetic order that was found for CaVO3, with its ions' orbitals filled as in the end members. No other start was tried, so a lower state may exist, and a real alloy's spins may be disordered. The mixing energy is taken from each end member's own lowest state, which for CaSnO3 has no moments.", "The search for the arrangement kept half of the Sn atoms on the sites of each direction of spin, as a random alloy has them on average. The cell is partly ordered, since its pairs' correlations miss a random alloy's by up to 0.56, so its mixing energy may differ from a random alloy's.", "A U can give moments to a compound with one d electron that really has none, as it does the metal SrVO₃, and VO₂, whose ions really pair. An end member here has similarly small moments, so the alloy's values may share that doubt.", "The structure is the supercell's average, in CaVO3's symmetry, and the atoms lie up to 0.18 Å from its sites. A learned potential took the relaxation's first steps, and DFT finished it.", "The formation energy is relative to fcc Ca, grey Sn, V's fitted energy and O₂'s fitted energy."]}, "run_times": {"this_property": ["r²SCAN+U single point, 5 runs (20 atoms): from 13 s (150 k-points, light settings) to 21 s (36 k-points, spin-polarised) on 4 vCPUs (AMD EPYC), summing to 77 s.", "r²SCAN+U single point, 23 runs (spin-polarised): from 10 s (20 atoms, 192 k-points, light settings) to 7.0 min (80 atoms, 48 k-points) on 16 vCPUs, summing to 16 min.", "r²SCAN+U search for the lowest filling of the orbitals, 2 runs (20 atoms, 18 k-points, spin-polarised, light settings): 15 s to 5.1 min each on 4 vCPUs (AMD EPYC).", "r²SCAN+U relaxation, 3 runs (spin-polarised): from 18 s (20 atoms, 96 k-points, 10 steps) to 7.1 min (80 atoms, 3×3×3 k-mesh, 7 steps) on 16 vCPUs, summing to 8.1 min.", "r²SCAN+U single point with band energies, 5 runs (spin-polarised): from 16 s (20 atoms, 200 k-points, bands at 10 k-points) to 17 min (80 atoms, 48 k-points, bands at 37 k-points) on 16 vCPUs, summing to 33 min.", "The learned potential PET-MAD, first guess at the structure, which DFT may not use (20 atoms): 13 s on 4 vCPUs (AMD EPYC).", "r²SCAN single point, 3 runs (20 atoms): from 16 s (75 k-points, spin-polarised) to 23 s (150 k-points) on 4 vCPUs (AMD EPYC), summing to 56 s.", "r²SCAN relaxation, 3 runs (20 atoms): from 10 s (24 k-points, 2 steps) to 17 s (36 k-points, 6 steps) on 4 vCPUs (AMD EPYC), summing to 41 s.", "r²SCAN single point with band energies (20 atoms, 150 k-points, bands at 71 k-points): 15 s on 16 vCPUs (AMD EPYC).", "r²SCAN single point with band energies (20 atoms, 150 k-points, bands at 8 k-points): 23 s on 4 vCPUs (AMD EPYC).", "The learned potential PET-OMat, relaxations of the shaken end members, with the choice of their supercell (80 atoms): 25 s on 4 vCPUs (Intel Xeon).", "icet and the learned potential PET-OMat, search for a special quasirandom structure, and its relaxation to start DFT from, 2 runs (80 atoms): 36 to 46 s each on 4 vCPUs.", "HSE06 single point with band energies (80 atoms, 8 k-points, bands at 2 k-points, spin-polarised): 12 min on 32 vCPUs (Intel Xeon).", "Together these used 23 vCPU-hours.", "Its runs, timed or not, include those on its pure end members."]}}